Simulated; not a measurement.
{"material": "amorphous SiO₂/largely crystalline HfO₂ with an oxide layer of 75% Pa and 25% Nb", "family": "dipole layers between amorphous silica and largely crystalline hafnia", "design": {"dopant": "Nb", "codopant": "Pa", "share": 75}, "added_cations_1e14_per_cm2": {"Nb": 1.81, "Pa": 5.44}, "method": "Learned potentials made this structure. NEP89 quenched the two films, and PET-MAD relaxed them, and then, with every mass set to 25 u, melted the middle of the stack at 5000 K, held it at 3200 K for 4.5 ps, cooled it to 1400 K in 9 ps and then to 100 K, and relaxed it. r²SCAN at 500 eV (PAW, Γ point, dipole correction) then relaxed it for up to 12 steps, towards 0.12 eV/Å. Atoms tagged 0 stayed where the potentials put them, and those tagged 2 moved as one body. The undoped stacks' and crystalline oxides' values were calculated beforehand in the DFT code, with the same PAW files. A threshold shift is the vacuum step of a blank, which is the same stack with a layer of HfO₂, less this stack's.", "check_against_measurements": "This method missed its check: for six elements, differences between mean shifts were 0.32 V off, where 0.25 was allowed and predicting no change gives 0.44. That supports a large change's direction, and not its size. The other quantities are unchecked. No measured shift was compared for Nb. No measured shift was compared for Pa.", "limits": "There is no silicon channel, gate metal or fixed charge, and the layer was put at the interface by hand. The potentials have no explicit long-range electrostatics. PET-MAD's energies favour large dipoles more than r²SCAN's do, so it probably exaggerates differences between layers. The slab's free faces can set its gap. The melt's height is fixed by an assumed volume for each oxide, which the added thickness mostly repeats.", "note": "This is one small glass. Its step scatters from glass to glass by 0.6 to 1.2 V, depending on the layer, so only the mean of many is a prediction. A state's shares are as the DFT code divides it among the atoms, and another division would give other shares.", "zero_of_the_shifts": "The blank only adds HfO₂ to HfO₂, which should shift nothing, yet its vacuum step lies 0.26 ± 0.05 V from that of the stack with no layer, for an unknown cause. So the zero of these shifts is unsure by about that much, and those from the blank were mostly more negative than the measured ones. This layer's mean shift is negative from the blank and positive from the stack with no layer, so the calculation doesn't show which way it moves a threshold.", "threshold_shift_of_all_cells_V": {"mean": -0.155, "standard_error": 0.06, "cells": 128, "mean_from_the_stack_with_no_layer": 0.11}, "r2SCAN": {"vacuum_step_hafnia_less_silica_eV": -1.691, "slab_gap_eV": 2.857, "highest_filled_state_shares": {"Si": 0.0, "O": 0.9, "Hf": 0.01, "Pa": 0.08, "Nb": 0.0}, "lowest_empty_state_shares": {"Si": 0.0, "O": 0.11, "Hf": 0.0, "Pa": 0.86, "Nb": 0.03}, "threshold_shift_V": 0.424, "largest_force_left_eV_per_angstrom": 0.12, "dopants": {"Nb": {"effective_coordination_number": 5.34, "oxygen_bond_angstrom": 1.972, "share_of_its_oxygens_on_Si": 0.08, "share_of_its_oxygens_on_Hf": 0.75}, "Pa": {"effective_coordination_number": 4.99, "oxygen_bond_angstrom": 2.159, "share_of_its_oxygens_on_Si": 0.35, "share_of_its_oxygens_on_Hf": 0.35}}, "Si_O_Si_bridges": 43, "oxygens_on_one_Si": 10, "O_O_bonds": 0}, "structure_from_the_learned_potentials": {"cell_angstrom": [10.5, 10.5, 30.0], "elements": "Si O Si O O O O O O Si O O Si O O O Si O O O Si O O O Si O O O O O Si O Si Si Si Si Si Si O O O O O Si Si O O O Si O O Si O Si Si O O Si O Si O O O O Si O O O O O Si O O O O Hf O O O O Hf O O Hf O Hf Hf O O O O O Hf O Hf O Hf O Hf Hf Hf O Hf O Hf O Hf O Hf O O Hf O O Hf O Hf O O O O O O Hf Hf Hf Hf O O O O Hf O O O O O O O O O Hf O O O Pa O O O O O O Pa O O O O O Nb O Pa O O Pa O O Nb Pa O Pa O O", "tags": "1101011001111011100000001111101011110001110010010010100110011011100100011222211212221212111121121112121222112221121122111211122112222222111122121111111111111111111111111111", "positions_angstrom": [[3.461, 3.598, 15.651], [1.61, 9.363, 17.503], [9.562, 9.841, 6.594], [4.022, 10.407, 13.055], [8.583, 8.67, 5.986], [9.909, 9.218, 15.713], [0.848, 2.329, 12.556], [3.155, 3.699, 8.149], [9.185, 4.072, 5.889], [3.644, 5.057, 11.553], [4.064, 9.84, 10.347], [10.004, 2.429, 14.841], [6.388, 7.691, 9.512], [2.905, 9.26, 7.882], [4.846, 7.887, 9.024], [6.215, 3.689, 10.154], [3.497, 8.742, 9.309], [1.441, 1.63, 7.585], [7.373, 2.01, 6.069], [2.531, 6.176, 7.599], [7.741, 3.559, 6.52], [5.068, 5.57, 7.879], [2.299, 7.861, 5.659], [6.284, 1.317, 8.34], [0.667, 3.158, 13.95], [1.27, 2.981, 9.9], [0.295, 7.078, 11.548], [2.623, 1.168, 11.126], [7.092, 10.371, 12.547], [8.574, 0.166, 7.611], [6.797, 8.79, 12.29], [7.752, 3.458, 8.176], [3.847, 8.801, 13.286], [6.979, 2.52, 9.31], [4.0, 0.461, 11.512], [6.829, 1.357, 11.951], [7.122, 0.737, 7.084], [2.515, 6.272, 5.982], [0.587, 4.054, 7.605], [1.514, 0.241, 15.346], [7.68, 1.712, 10.571], [3.586, 5.435, 9.994], [2.121, 0.061, 5.681], [1.067, 1.28, 6.016], [6.533, 4.982, 11.117], [4.037, 5.784, 5.505], [10.129, 0.573, 5.682], [2.342, 7.857, 10.035], [3.575, 5.255, 8.433], [0.416, 9.106, 7.106], [5.278, 1.434, 11.434], [7.108, 8.424, 6.685], [5.181, 5.102, 12.042], [5.492, 5.781, 6.319], [1.964, 9.177, 6.556], [6.788, 8.719, 10.674], [5.315, 8.234, 12.801], [1.657, 3.068, 8.321], [7.347, 8.009, 8.245], [1.883, 2.559, 11.346], [2.42, 8.619, 12.485], [6.373, 9.893, 6.526], [2.698, 6.173, 12.208], [3.0, 3.621, 11.829], [1.87, 7.417, 11.536], [0.985, 2.749, 5.307], [1.237, 5.369, 5.434], [7.825, 4.988, 12.113], [6.233, 7.219, 6.053], [6.572, 4.59, 5.992], [0.334, 4.105, 6.004], [7.466, 2.16, 16.671], [7.415, 1.53, 21.109], [2.268, 8.172, 22.873], [0.505, 3.239, 24.688], [4.017, 7.059, 23.159], [5.763, 5.652, 22.674], [0.556, 1.347, 20.775], [4.068, 1.619, 20.979], [7.521, 0.432, 24.625], [5.825, 0.284, 20.486], [4.013, 3.243, 24.686], [0.512, 0.43, 24.63], [4.011, 1.808, 23.161], [3.622, 5.168, 16.021], [0.517, 7.056, 23.166], [9.186, 5.466, 20.591], [7.509, 3.242, 24.684], [8.95, 1.813, 19.081], [7.306, 4.601, 17.011], [7.625, 7.183, 17.203], [6.188, 5.571, 14.702], [9.26, 4.392, 24.261], [2.064, 8.879, 19.981], [5.732, 5.386, 20.511], [2.256, 0.396, 22.676], [9.084, 0.382, 20.534], [9.16, 6.816, 19.09], [7.333, 3.154, 18.505], [2.259, 4.391, 24.261], [2.469, 0.164, 20.63], [5.761, 2.923, 22.866], [0.589, 7.814, 19.068], [4.01, 5.683, 24.627], [0.507, 1.805, 23.159], [4.023, 8.491, 24.688], [7.457, 8.122, 19.171], [0.481, 6.77, 20.96], [5.762, 4.393, 24.255], [7.517, 8.492, 24.686], [5.768, 8.176, 22.864], [3.94, 7.997, 19.425], [0.291, 4.202, 20.738], [9.26, 5.652, 22.68], [2.18, 5.256, 20.569], [7.537, 4.299, 20.32], [9.27, 9.644, 24.257], [9.271, 8.173, 22.872], [3.989, 4.253, 20.751], [6.029, 8.61, 15.703], [3.849, 7.749, 17.363], [0.522, 8.488, 24.693], [0.615, 1.66, 17.461], [3.986, 2.816, 19.207], [0.261, 2.847, 19.134], [7.512, 1.808, 23.155], [5.77, 9.641, 24.256], [7.502, 6.813, 21.024], [9.889, 9.324, 19.615], [5.764, 0.399, 22.674], [7.508, 5.684, 24.633], [7.517, 7.059, 23.16], [4.014, 0.432, 24.629], [2.258, 2.92, 22.876], [9.266, 0.398, 22.669], [2.253, 5.647, 22.678], [5.764, 6.855, 19.123], [3.514, 8.119, 14.723], [4.025, 6.756, 21.047], [7.462, 9.556, 20.611], [0.511, 5.68, 24.638], [2.268, 9.641, 24.261], [7.966, 9.851, 17.776], [9.259, 2.926, 22.868], [0.223, 6.897, 17.142], [9.424, 6.282, 13.057], [3.291, 2.634, 16.988], [7.969, 7.862, 12.928], [2.315, 6.544, 19.08], [2.11, 3.297, 14.754], [5.497, 4.098, 18.797], [9.459, 4.31, 18.384], [1.333, 8.306, 15.688], [6.679, 6.227, 10.101], [0.536, 7.232, 14.22], [4.216, 9.563, 20.823], [5.634, 9.346, 18.775], [8.914, 5.521, 15.232], [8.921, 5.896, 17.061], [4.931, 3.12, 15.07], [9.486, 0.685, 16.104], [2.852, 0.97, 18.861], [4.112, 0.154, 16.375], [6.228, 10.398, 16.789], [5.836, 1.57, 18.823], [7.745, 0.218, 15.193], [2.411, 0.754, 16.886], [5.074, 6.801, 16.059], [2.134, 3.668, 19.148], [6.99, 3.664, 14.917], [7.078, 2.416, 13.182], [0.122, 4.594, 13.411]]}, "structure_after_r2SCAN": {"cell_angstrom": [10.5, 10.5, 30.0], "elements": "Si O Si O O O O O O Si O O Si O O O Si O O O Si O O O Si O O O O O Si O Si Si Si Si Si Si O O O O O Si Si O O O Si O O Si O Si Si O O Si O Si O O O O Si O O O O O Si O O O O Hf O O O O Hf O O Hf O Hf Hf O O O O O Hf O Hf O Hf O Hf Hf Hf O Hf O Hf O Hf O Hf O O Hf O O Hf O Hf O O O O O O Hf Hf Hf Hf O O O O Hf O O O O O O O O O Hf O O O Pa O O O O O O Pa O O O O O Nb O Pa O O Pa O O Nb Pa O Pa O O", "tags": "1101011001111011100000001111101011110001110010010010100110011011100100011222211212221212111121121112121222112221121122111211122112222222111122121111111111111111111111111111", "positions_angstrom": [[3.08, 3.999, 15.485], [1.089, 9.902, 17.268], [9.562, 9.841, 6.594], [3.838, 10.574, 12.972], [8.583, 8.67, 5.986], [9.479, 9.638, 15.506], [0.582, 2.511, 12.461], [3.155, 3.699, 8.149], [9.185, 4.072, 5.889], [3.5, 5.122, 11.552], [3.938, 9.93, 10.305], [9.582, 2.728, 14.627], [6.357, 7.767, 9.5], [2.905, 9.26, 7.882], [4.816, 7.915, 9.032], [6.147, 3.787, 10.083], [3.463, 8.763, 9.298], [1.441, 1.63, 7.585], [7.373, 2.01, 6.069], [2.531, 6.176, 7.599], [7.741, 3.559, 6.52], [5.068, 5.57, 7.879], [2.299, 7.861, 5.659], [6.284, 1.317, 8.34], [0.326, 3.386, 13.808], [1.182, 3.096, 9.868], [0.184, 7.172, 11.408], [2.406, 1.253, 11.097], [6.817, 10.537, 12.5], [8.574, 0.166, 7.611], [6.582, 8.964, 12.212], [7.752, 3.458, 8.176], [3.634, 8.97, 13.157], [6.919, 2.568, 9.284], [3.816, 0.589, 11.416], [6.584, 1.52, 11.9], [7.122, 0.737, 7.084], [2.515, 6.272, 5.982], [0.587, 4.054, 7.605], [1.034, 0.603, 15.083], [7.56, 1.815, 10.6], [3.546, 5.456, 9.991], [2.121, 0.061, 5.681], [1.067, 1.28, 6.016], [6.395, 5.038, 11.101], [4.037, 5.784, 5.505], [10.129, 0.573, 5.682], [2.306, 7.851, 9.964], [3.575, 5.255, 8.433], [0.416, 9.106, 7.106], [5.069, 1.588, 11.283], [7.108, 8.424, 6.685], [5.047, 5.105, 12.04], [5.492, 5.781, 6.319], [1.964, 9.177, 6.556], [6.7, 8.879, 10.602], [5.092, 8.392, 12.662], [1.657, 3.068, 8.321], [7.347, 8.009, 8.245], [1.709, 2.665, 11.329], [2.226, 8.788, 12.326], [6.373, 9.893, 6.526], [2.606, 6.3, 12.177], [2.823, 3.71, 11.868], [1.757, 7.506, 11.446], [0.985, 2.749, 5.307], [1.237, 5.369, 5.434], [7.584, 5.053, 12.234], [6.233, 7.219, 6.053], [6.572, 4.59, 5.992], [0.334, 4.105, 6.004], [6.995, 2.625, 16.377], [6.851, 1.999, 20.785], [1.699, 8.638, 22.57], [-0.064, 3.705, 24.385], [3.448, 7.525, 22.857], [5.193, 6.118, 22.371], [-0.006, 1.804, 20.48], [3.511, 2.08, 20.694], [6.952, 0.898, 24.322], [5.262, 0.734, 20.197], [3.444, 3.709, 24.384], [-0.058, 0.896, 24.328], [3.441, 2.274, 22.859], [3.175, 5.567, 15.847], [-0.052, 7.522, 22.864], [8.635, 5.927, 20.303], [6.94, 3.708, 24.381], [8.437, 2.27, 18.755], [6.845, 5.08, 16.778], [7.175, 7.657, 16.854], [5.68, 6.024, 14.603], [8.69, 4.858, 23.958], [1.489, 9.347, 19.713], [5.193, 5.869, 20.19], [1.686, 0.862, 22.374], [8.516, 0.847, 20.229], [8.596, 7.273, 18.791], [6.804, 3.602, 18.219], [1.69, 4.857, 23.959], [1.904, 0.632, 20.344], [5.192, 3.389, 22.564], [0.027, 8.267, 18.817], [3.44, 6.149, 24.325], [-0.062, 2.271, 22.856], [3.454, 8.957, 24.385], [6.914, 8.614, 18.85], [-0.108, 7.243, 20.675], [5.193, 4.859, 23.953], [6.947, 8.958, 24.383], [5.198, 8.642, 22.562], [3.361, 8.485, 19.16], [-0.259, 4.66, 20.48], [8.691, 6.118, 22.378], [1.631, 5.69, 20.295], [7.004, 4.767, 20.01], [8.701, 10.11, 23.954], [8.701, 8.639, 22.57], [3.457, 4.733, 20.462], [5.444, 9.11, 15.679], [3.191, 8.19, 17.126], [-0.048, 8.954, 24.391], [0.152, 2.195, 17.174], [3.462, 3.284, 18.933], [-0.266, 3.317, 18.871], [6.943, 2.274, 22.852], [5.2, 10.107, 23.954], [6.917, 7.281, 20.699], [9.313, 9.788, 19.301], [5.195, 0.865, 22.371], [6.939, 6.15, 24.33], [6.948, 7.525, 22.858], [3.444, 0.898, 24.327], [1.689, 3.386, 22.573], [8.696, 0.864, 22.367], [1.684, 6.113, 22.375], [5.214, 7.3, 18.716], [3.202, 8.324, 14.57], [3.514, 7.231, 20.738], [6.907, 10.013, 20.323], [-0.058, 6.146, 24.335], [1.699, 10.107, 23.959], [7.399, 10.389, 17.549], [8.69, 3.392, 22.565], [-0.28, 7.38, 16.877], [9.235, 6.52, 12.886], [2.928, 3.085, 16.841], [7.749, 8.046, 12.861], [1.739, 6.993, 18.841], [1.731, 3.528, 14.667], [4.975, 4.561, 18.51], [8.992, 4.81, 18.126], [0.923, 8.801, 15.47], [6.646, 6.334, 10.18], [0.167, 7.607, 14.066], [3.64, 10.032, 20.552], [5.073, 9.811, 18.509], [8.519, 5.827, 14.965], [8.447, 6.347, 16.798], [4.528, 3.548, 14.839], [8.935, 1.068, 15.954], [2.346, 1.408, 18.586], [3.552, 0.629, 16.084], [5.641, 10.963, 16.548], [5.306, 2.018, 18.514], [7.264, 0.589, 15.032], [1.868, 1.238, 16.632], [4.619, 7.207, 16.055], [1.596, 4.118, 18.889], [6.553, 4.177, 14.572], [6.705, 2.627, 13.095], [-0.079, 4.858, 13.256]]}, "run_times": ["melt and quench of 2 cells with the learned potential PET-MAD, 64 runs (172 atoms): 2,257 to 5,533 s each on 4 vCPUs (AMD EPYC, Intel Xeon).", "r²SCAN relaxation, 128 runs (172 atoms): 308 to 2,374 s each on 16 vCPUs (AMD EPYC, Intel Xeon).", "HSE06 single point, 4 runs (172 atoms): 555 to 691 s each on 16 vCPUs (AMD EPYC)."]}